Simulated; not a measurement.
{"formula": "LaAuTe2", "space_group": "P-42_1m", "property": "Mössbauer parameters", "of": {"nucleus": "197Au"}, "method": {"name": "r²SCAN+rVV10", "program": "dft", "known_error": "Those of linear gold(I) were 11 to 38% too small, and those of square-planar gold(III) up to 1.9 mm/s off, most of all where the measured one is near zero."}, "notes": ["Spin–orbit coupling is left out, which can move the gradients at and beside Au and Te. In our tests it moved some heavy elements' by next to nothing, and Bi's in Bi₂Se₃ by over half.", "The remaining notes are on the crystal's structure and ground state.", "Without spin–orbit coupling, a narrow gap in r²SCAN+rVV10 of a compound of Sb, Te, Hg or Tl can be too wide as well as too narrow.", "With spin–orbit coupling a gap in r²SCAN+rVV10 is usually too narrow, so it needn't be nearer the real one than the gap without."], "structure": {"cell": {"a": 7.036, "c": 5.109}, "sites": [["La", "2c", 0, 0.5, 0.1867], ["Au", "2a", 0, 0, 0], ["Te", "4e", 0.1975, 0.6975, 0.7123]], "relaxed_in": "r²SCAN+rVV10", "starting_structure": "a calculated one from the Alexandria database"}, "values": {"sites": {"Au": {"isomer_shift_mm_per_s": null, "quadrupole_splitting_mm_per_s": 0.82, "Vzz_1e21_V_per_m2": 7.75, "asymmetry": 0, "Vzz_axis": "along c"}}}, "ground_state": {"method": "r²SCAN+rVV10", "program": "dft", "energy_above_hull_meV_per_atom": 166, "magnetic_order": "none"}, "notes_on_the_results": {"notes": ["The parameters are for atoms at rest. Velocities are for the γ ray of 77.3 keV. The splitting has the sign of eQVzz, for the ground level's tabulated quadrupole moment Q of +547 mb (Stone, IAEA, INDC(NDS)-0833, 2021).", "At Au the isomer shift comes out as −1.04 mm/s.", "By Löwdin's projections in the DFT code, Au's d orbitals hold 9.79 electrons, and dxy + dx²−y² − (dxz + dyz)/2 − dz² is −0.03, with z along the axis of Vzz. These counts move charge from anions to cations, so they compare only between sites with like neighbours, and to about 0.03 electron. A positive imbalance makes Vzz more positive, but uneven p orbitals, which aren't counted, often outweigh it.", "The isomer shift is against a source in Pt, from the density at the nucleus by a straight line that is fitted to the measured shifts of 12 sites. It misses those by nearly a fifth of their range, so the shift isn't given as a value.", "The remaining notes are on the crystal's structure and ground state.", "Another structure of this formula, one from OQMD in space group Pbcm, lies 142 meV per atom below the crystal."]}, "run_times": {"this_property": ["r²SCAN+rVV10 single point with electric field gradients (8 atoms, 144 k-points): 17 s on 4 vCPUs (Intel Xeon).", "r²SCAN+rVV10 single point (8 atoms, 144 k-points): 39 s on 4 vCPUs (Intel Xeon).", "Together these used 3.7 vCPU-minutes."]}}